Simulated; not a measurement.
{"formula": "NpAm2O6", "space_group": "P-3m1", "property": "optical response and colour of a metal", "method": {"name": "r²SCAN+U (U = 1 eV on Np)", "program": "dft", "known_error": "In our tests on 21 metals, its reflectance near 633 nm missed the measured one by 4 percentage points in the median, but by 19 to 28 in copper, TiN and AuAl₂, and in an earlier test by 38 in VN."}, "notes": ["The spectrum is that of independent particles, without local fields or spin–orbit coupling. The free electrons' damping isn't calculated, but taken as 0.1 eV. The transitions between bands are smeared by 0.1 eV, and their lifetimes, which would smooth peaks and dips, are left out.", "A reflectance is a flat surface's at normal incidence, and the colour is that of its mirror reflection in daylight. They and ε are means over polarisations. The film is free-standing and has that mean ε, and the sunlight is AM1.5G. The sphere is far smaller than the wavelength, and a value for a range is a mean over photon energy. The dip is the lowest clear local minimum from 390 to 750 nm, and its place is only rough.", "The lowest plasmon is taken as the first energy at which ε₁ rises through zero with an ε₂ under 2, or under 5 if that zero is sharp. The strongest peak of energy loss can lie far higher. Over 8 eV ε₁ often grazes zero, so the plasmon can be many eV wide, and another zero could have counted. Its energy hasn't been tested against measurement.", "The remaining notes are on the crystal's structure and ground state.", "Nearly all the compounds of Am from which the hull is built are copies of like elements' compounds, so a missing competing phase is likelier than usual.", "A partly filled 5f shell has several states in r²SCAN, and a calculation can end in one that is up to 0.1 eV per atom above the lowest, with another gap and another ranking of the magnetic orders. In our tests against measurement, r²SCAN bound trivalent americium too weakly, by about 0.8 eV for each Am atom, and tetravalent by 0.4. So it can make americium divalent where it really isn't.", "The ground state's moments on neptunium and americium are the spins alone, without the orbital moments that spin–orbit coupling brings. The real moments on neptunium and americium, and their order, may be quite different, or they may vanish.", "r²SCAN+U can choose the wrong magnetic order, or give one to a crystal that really has none."], "caution": "The crystal's structure or ground state is in some doubt; see the notes after the results.", "structure": {"cell": {"a": 3.815, "c": 9.355}, "sites": [["Np", "1a", 0, 0, 0], ["Am", "2d", "1/3", "2/3", 0.3343], ["O", "2c", 0, 0, 0.2478], ["O", "2d", "1/3", "2/3", 0.08], ["O", "2d", "1/3", "2/3", 0.5829]], "relaxed_in": "r²SCAN+U (U = 1 eV on Np)", "starting_structure": "a guess, made by putting other elements into another crystal's structure, with its cell estimated from like compounds, by learned potentials and a fit to DFT's volumes"}, "values": {"unscreened_plasma_energy_of_free_electrons_eV": 1.99, "least_unscreened_plasma_energy_over_polarisations_eV": 1.49, "polarisation_of_plasmon_and_onset": "across c", "lowest_plasmon_eV": 15.67, "interband_onset_eV": null, "reflectance_percent": {"450 nm": 12, "550 nm": 13, "633 nm": 10, "650 nm": 10}, "permittivity_at_633_nm": {"ε1": 3.0, "ε2": 1.5}, "dip_in_reflectance": {"wavelength_nm": 650, "reflectance_percent": 10}, "interband_ε2": {"0.5 eV": 14, "0.75 eV": 7.4, "1 eV": 3.8, "1.25 eV": 3.1, "1.5 eV": 3.1, "2 eV": 1.5, "3 eV": 0.94, "5 eV": 4.0}, "colour_CIELAB": {"L*": 42, "a*": -2, "b*": 1, "C*": 2}, "sunlight_absorbed_by_an_opaque_piece_percent": 77, "daylight_through_a_10_nm_film_percent": 80, "width_of_hyperbolic_range_eV": 0.0, "absorption_of_a_small_sphere_in_water_um2_per_um3": {"400 to 700 nm": 7.3, "700 to 1350 nm": 16}, "mean_interband_ε2_from_800_to_2500_nm": 5.4}, "ground_state": {"method": "r²SCAN+U", "program": "dft", "energy_above_hull_meV_per_atom": 7, "magnetic_order": "ferromagnetic"}, "notes_on_the_results": {"notes": ["The free electrons' plasma energy is 1.99 eV (2.2 across c and 1.5 along c). The plasmon is given for light polarised across c, where the crystal conducts best. That polarisation's ε₁ first rises through zero at 1.10 eV, but with an ε₂ of 2.4 that is too damped to count as a plasmon. With such a loss a zero counts only if its width is under a fifth of its energy, and this one's width is 0.23 eV, which depends on the assumed damping. The lowest zero that is sharp, or has little loss, is the plasmon at 15.67 eV.", "Up to 8 eV, the mean ε₂ of the transitions between bands has local peaks of 2.2 at 2.2 eV, 2.0 at 3.4 eV and 7.5 at 5.4 eV. For light polarised across c, the ε₂ of the transitions between bands is already over 1 at 0.3 eV, the lowest energy that is looked at, so no onset is given. But it falls under 1 higher up. Counting only energies below 5 eV, it stays there longest from 2.86 eV, and that stretch ends at 3.10 eV. A clear window, in which it stays under 1 just above the plasmon, is looked for only where the plasmon lies under 5 eV.", "Between 0.5 and 5 eV, a small sphere of it in water absorbs with its most prominent peak at 1.03 eV, where its cross-section for each volume is 24 μm² per μm³ and ε is −1.5 + 3.1i for the polarisation that absorbs most. The sphere's plasmon needs ε₁ near −3.5 and a small ε₂.", "From 1.11 eV to 1.41 eV, ε₁ is negative for one polarisation and positive for another. But to count as hyperbolic it has to be larger in size than ε₂ in both, and no such range is 0.05 eV wide. Within that stretch it comes nearest at 1.15 eV, where ε is 0.98 + 2.3i across c and −1.5 + 3.7i along c.", "These are the figures of the magnetic order that is given, and can change much with that order. The plasma energy and colour can be far off if the moments are false. Correlation, which makes the electrons of a narrow f band heavier, is left out, so the real plasma energies are probably lower. r²SCAN+U misplaces the f levels of Np and Am, so the transitions from or to them are unreliable.", "The remaining notes are on the crystal's structure and ground state.", "r²SCAN puts the filled 5f levels of americium too high and the empty ones too low, which can close a gap, and then makes its magnetic order unreliable. Such salts are usually insulators, so the real crystal may well have a gap."]}, "run_times": {"this_property": ["r²SCAN+U single point with independent-particle optics (9 atoms, 882 k-points, 74 empty bands, k·p interpolation between the k-points, spin-polarised): 11 min on 16 vCPUs (AMD EPYC)."]}}